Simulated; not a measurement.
{"formula": "LiPbPO4", "space_group": "Pna2_1", "property": "electric field gradients and quadrupole couplings", "method": {"name": "r²SCAN", "program": "dft", "known_error": "In our tests on 74 crystals, 83 quadrupole couplings of various elements lay typically 10% from the measured ones, and within 25% four times in five, though small ones can be far off."}, "notes": ["The gradients are for atoms at rest. Vzz is the tensor's principal value of largest size. A coupling is the size of eQVzz/h, for the isotope's tabulated quadrupole moment Q (Stone, IAEA, INDC(NDS)-0833, 2021). A site's number counts its element's sites in the structure's order.", "Spin–orbit coupling is left out, which can move the gradients at and beside Pb. In our tests it moved some heavy elements' by next to nothing, and Bi's in Bi₂Se₃ by over half.", "We haven't compared a gradient at Pb1 and Pb2 with measurement, so the known error doesn't cover it.", "The remaining notes are on the crystal's structure and ground state.", "The gap in r²SCAN is typically 20 to 30% too narrow, by our tests.", "With spin–orbit coupling a gap in r²SCAN is usually too narrow, so it needn't be nearer the real one than the gap without."], "caution": "Some of these results are doubtful; see the notes after them.", "values": {"sites": {"Li1": {"Vzz_1e21_V_per_m2": -0.047, "asymmetry": 0.74, "Vzz_axis": "at 28° to its shortest bond (to O)", "isotope": "7Li", "quadrupole_coupling_size_MHz": 0.045, "highest_NQR_line_MHz": 0.025}, "Li2": {"Vzz_1e21_V_per_m2": -0.09, "asymmetry": 0.85, "Vzz_axis": "at 67° to its shortest bond (to O)", "isotope": "7Li", "quadrupole_coupling_size_MHz": 0.087, "highest_NQR_line_MHz": 0.049}, "Pb1": {"Vzz_1e21_V_per_m2": -20.1, "asymmetry": 0.19}, "Pb2": {"Vzz_1e21_V_per_m2": -11.5, "asymmetry": 0.5}, "P1": {"Vzz_1e21_V_per_m2": -0.97, "asymmetry": 0.99}, "P2": {"Vzz_1e21_V_per_m2": 1.51, "asymmetry": 0.67}, "O1": {"Vzz_1e21_V_per_m2": 7.39, "asymmetry": 0.33, "isotope": "17O", "quadrupole_coupling_size_MHz": 4.57, "highest_NQR_line_MHz": 1.34}, "O2": {"Vzz_1e21_V_per_m2": 7.97, "asymmetry": 0.18, "isotope": "17O", "quadrupole_coupling_size_MHz": 4.94, "highest_NQR_line_MHz": 1.47}, "O3": {"Vzz_1e21_V_per_m2": 7.74, "asymmetry": 0.7, "isotope": "17O", "quadrupole_coupling_size_MHz": 4.79, "highest_NQR_line_MHz": 1.33}, "O4": {"Vzz_1e21_V_per_m2": 7.41, "asymmetry": 0.07, "isotope": "17O", "quadrupole_coupling_size_MHz": 4.59, "highest_NQR_line_MHz": 1.37}, "O5": {"Vzz_1e21_V_per_m2": 7.87, "asymmetry": 0.33, "isotope": "17O", "quadrupole_coupling_size_MHz": 4.87, "highest_NQR_line_MHz": 1.43}, "O6": {"Vzz_1e21_V_per_m2": 8.18, "asymmetry": 0.17, "isotope": "17O", "quadrupole_coupling_size_MHz": 5.06, "highest_NQR_line_MHz": 1.51}, "O7": {"Vzz_1e21_V_per_m2": 7.65, "asymmetry": 0.47, "isotope": "17O", "quadrupole_coupling_size_MHz": 4.73, "highest_NQR_line_MHz": 1.37}, "O8": {"Vzz_1e21_V_per_m2": 7.89, "asymmetry": 0.55, "isotope": "17O", "quadrupole_coupling_size_MHz": 4.88, "highest_NQR_line_MHz": 1.39}}}, "structure": {"cell": {"a": 8.004, "b": 18.625, "c": 4.949}, "sites": [["Li", "4a", 0.01, 0.0567, 0.0025], ["Li", "4a", 0.1773, 0.6518, 0.5], ["Pb", "4a", 0.0306, 0.2281, 0.5367], ["Pb", "4a", 0.1752, 0.4463, 0.5552], ["P", "4a", 0.2111, 0.3205, 0.996], ["P", "4a", 0.2332, 0.0712, 0.4996], ["O", "4a", 0.053, 0.3529, 0.8617], ["O", "4a", 0.0845, 0.0328, 0.367], ["O", "4a", 0.1066, 0.5269, 0.9269], ["O", "4a", 0.1365, 0.8656, 0.4184], ["O", "4a", 0.1909, 0.3174, 0.3057], ["O", "4a", 0.2147, 0.0745, 0.8078], ["O", "4a", 0.2302, 0.243, 0.8833], ["O", "4a", 0.248, 0.6478, 0.8824]], "relaxed_in": "r²SCAN", "starting_structure": "a measured one from the Crystallography Open Database"}, "ground_state": {"method": "r²SCAN", "program": "dft", "energy_above_hull_meV_per_atom": 0, "magnetic_order": "none"}, "notes_on_the_results": {"notes": ["Where the asymmetry is near 1, Vzz's sign and axis say little.", "The remaining notes are on the crystal's structure and ground state.", "The ground state's band edges weren't searched for again with spin–orbit coupling, so its gap with that may be too wide."]}, "run_times": {"this_property": ["r²SCAN single point with electric field gradients (56 atoms, 48 k-points): 45 s on 16 vCPUs (AMD EPYC)."]}}